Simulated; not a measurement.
{"formula": "CsScS2", "space_group": "R-3m", "property": "spin–orbit splittings at the band edges", "method": {"name": "r²SCAN with spin–orbit coupling", "program": "dft", "known_error": "In our tests on 11 semiconductors with no atom heavier than tellurium, r²SCAN's split-off energies were typically 5% under the measured ones (in Carrier and Wei, arXiv:cond-mat/0403409), while its gaps are usually too narrow, and its spin splittings have had only one test against measurement (Sakano et al., arXiv:1205.3005)."}, "notes": ["The bands, and so the gap, were made self-consistent with spin–orbit coupling, with no atom moved.", "The crystal has an inversion, which with time reversal keeps every level twofold, so no band's spins are split.", "Coordinates of k are in the reciprocal axes of the conventional cell.", "The remaining notes are on the crystal's structure and ground state.", "The gap in r²SCAN+rVV10 is typically 20 to 30% too narrow, by our tests."], "values": {"r²SCAN_gap_without_the_coupling_eV": 1.97, "r²SCAN_gap_with_the_coupling_eV": 1.94, "valence_top_at": "Γ", "conduction_bottom_at": "zone-boundary point k = (0, 0.5, 1)", "valence_split_off_energy_eV": 0.11, "valence_spin_splitting_meV": 0, "valence_spin_splitting_coefficient_α_eV_Å": 0, "conduction_spin_splitting_meV": 0, "conduction_spin_splitting_coefficient_α_eV_Å": 0}, "structure": {"cell": {"a": 3.854, "c": 23.783}, "sites": [["Cs", "3a", 0, 0, 0], ["Sc", "3b", 0, 0, 0.5], ["S", "6c", 0, 0, 0.2249]], "relaxed_in": "r²SCAN+rVV10", "starting_structure": "a calculated one from the Alexandria database"}, "ground_state": {"method": "r²SCAN+rVV10", "program": "dft", "energy_above_hull_meV_per_atom": 0, "magnetic_order": "none"}, "notes_on_the_results": {"notes": ["Without the coupling, the valence edge at Γ has three levels within 114 meV. With it, the second pair of levels there lies 38 meV lower than the first, and the third 173 meV lower. That fits one threefold level which the crystal field has split, with a split-off energy of 108 meV, though the levels' orbitals weren't examined.", "Without the coupling, the conduction edge isn't a threefold level that lies clear of the other bands, so it gets no split-off energy."]}, "run_times": {"this_property": ["r²SCAN single point, 2 runs (4 atoms): 4 s (100 k-points) and 4 s (400 k-points) on 4 vCPUs (AMD EPYC).", "r²SCAN single point with band energies, 2 runs (4 atoms, 100 k-points): 4 s (bands at 80 k-points) and 4 s (bands at 39 k-points) on 4 vCPUs (AMD EPYC).", "r²SCAN+SOC single point with band energies (4 atoms, 100 k-points, with a search for the band edges over many further k-points): 5 s on 16 vCPUs (Intel Xeon).", "Together these used 2.4 vCPU-minutes."]}}